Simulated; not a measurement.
{"material": "amorphous As₄₀S₃₅Te₂₅", "nominal_atomic_percent": {"As": 40.0, "S": 35.0, "Te": 25.0}, "how_its_cells_were_made": "A learned potential (a NEP) cooled 6 melts of about 100 atoms (starting temperature 1200 K) at 0.7 K/ps, under 0.3 GPa, and another, PET-MAD, annealed them. VASP, in r²SCAN+rVV10 without spin, then relaxed each glass's atoms and volume at 0 K. The melts were cooled under a load, which was chosen to bring six trial glasses near their measured densities. So fast a quench leaves more disorder than a real glass has, and the composition may really crystallise or unmix.", "cell": "Number 2 of 5. One cell's values scatter about the glass's.", "atoms_in_the_cell": {"As": 40, "S": 35, "Te": 25}, "structure": {"method": "A learned potential's quench, last relaxed in r²SCAN+rVV10 by our DFT code.", "cubic_cell_side_angstrom": 14.274, "positions_angstrom": {"As": [[12.79, 2.07, 6.1], [1.15, 7.6, 2.15], [14.24, 10.7, 3.53], [10.59, 13.89, 0.19], [3.6, 4.08, 7.11], [12.44, 5.93, 7.91], [9.66, 10.46, 11.87], [10.65, 3.09, 9.8], [3.27, 5.93, 12.72], [5.12, 4.78, 14.06], [9.36, 8.89, 0.51], [2.85, 7.1, 5.68], [1.06, 11.46, 12.77], [4.89, 1.91, 4.05], [5.5, 0.03, 2.47], [6.33, 9.53, 2.06], [9.31, 2.85, 11.89], [6.35, 10.85, 12.76], [2.99, 12.31, 8.74], [8.92, 14.17, 9.65], [11.35, 7.36, 0.58], [7.39, 0.42, 6.54], [3.56, 7.23, 1.39], [0.43, 12.3, 8.63], [1.65, 13.67, 11.73], [8.63, 1.77, 2.46], [5.51, 4.25, 10.17], [13.78, 12.59, 0.09], [10.36, 4.92, 6.88], [0.23, 8.16, 13.18], [13.91, 5.07, 4.92], [6.03, 11.75, 4.78], [6.41, 11.05, 10.23], [1.87, 3.08, 0.46], [8.73, 4.0, 8.47], [12.09, 13.26, 2.95], [11.06, 3.87, 0.6], [12.36, 7.97, 4.95], [0.31, 0.5, 13.55], [3.56, 9.15, 9.32]], "S": [[11.26, 9.37, 3.61], [10.65, 3.23, 5.55], [2.67, 6.13, 7.66], [12.25, 8.59, 13.18], [11.19, 2.4, 13.13], [7.17, 1.03, 8.74], [12.03, 0.81, 1.53], [3.34, 11.04, 10.61], [10.77, 1.0, 9.0], [2.08, 0.82, 0.67], [10.4, 5.68, 13.65], [5.78, 8.95, 9.66], [7.14, 9.82, 4.15], [7.2, 13.25, 3.55], [5.71, 4.89, 6.86], [0.17, 9.03, 5.02], [3.79, 3.13, 9.15], [4.3, 8.8, 2.84], [12.7, 6.27, 3.4], [3.68, 8.13, 13.59], [6.88, 1.15, 1.12], [8.66, 0.69, 11.74], [14.25, 13.86, 10.19], [8.33, 11.92, 12.99], [4.67, 6.19, 10.95], [0.65, 9.73, 1.51], [0.35, 6.42, 0.35], [13.67, 2.96, 4.15], [8.61, 10.49, 9.87], [8.68, 8.54, 12.63], [12.03, 12.94, 12.96], [3.97, 3.53, 1.26], [10.49, 12.2, 1.74], [3.36, 10.48, 7.44], [8.9, 3.69, 1.27]], "Te": [[12.02, 11.91, 6.86], [9.05, 6.57, 5.31], [7.64, 7.28, 1.64], [9.93, 10.86, 5.34], [10.73, 14.15, 4.99], [11.46, 6.42, 10.34], [1.43, 0.21, 4.14], [2.23, 11.86, 4.3], [12.03, 9.42, 8.37], [9.01, 8.57, 7.14], [0.42, 6.71, 10.86], [7.48, 11.96, 6.97], [4.79, 0.43, 6.23], [2.11, 3.08, 12.09], [13.87, 4.25, 11.85], [14.15, 10.1, 10.07], [3.03, 11.68, 0.29], [2.15, 5.11, 4.08], [5.38, 6.55, 5.08], [13.77, 3.62, 8.06], [7.25, 2.99, 4.41], [5.54, 2.8, 12.35], [8.65, 6.2, 9.82], [1.07, 0.69, 6.84], [4.97, 13.05, 13.17]]}}, "density": {"method": "The volume that VASP's r²SCAN+rVV10 gave after the learned potential's quench.", "known_error": "It was about 4% under the measured density in 32 chalcogenide glasses and films.", "g_per_cm3": 4.17}, "thermal_conductivity": {"method": "Calculated by the harmonic theory of Allen and Feldman, in r²SCAN+rVV10 without spin, by our plane-wave PAW DFT code. That relaxed the cell's atoms again at its volume, to 0.003 eV/Å, and found its force constants by perturbation theory, at 300 eV and Γ. They were interpolated to 4×4×4 wavevectors, with the long-ranged forces of the Born charges. A mode's diffusivity sums its couplings to the others by the heat flux, and we gave that sum's delta function a Gaussian's standard deviation of 0.45 meV, which is four spacings of the lower half of the modes. The modes have Bose–Einstein statistics, and the structure is frozen at every temperature. Anharmonicity, the long free paths of sound waves, any electrons' heat and a film's interfaces are left out.", "known_error": "It usually reads low, and it failed its check on changes. For about 35 chalcogenide glasses and films at room temperature, it gave a median of about 0.75 of the measured value, and 0.6 to 1.15 for eight in ten. Most bulk selenides read about 0.7, as did Ge₂Sb₂Te₅, the best-measured film, while one laboratory's films and two Te-rich glasses mostly read high. It followed the changes among bulk Ge–Ga–Se glasses, but among like tellurides it did worse than assuming none. Other temperatures are unchecked, and many such glasses soften or crystallise below 600 K.", "at_300_k_w_per_m_k": 0.14, "along_x_y_and_z_at_300_k_w_per_m_k": [0.13, 0.152, 0.137], "by_temperature_w_per_m_k": {"100 K": 0.125, "150 K": 0.133, "200 K": 0.136, "250 K": 0.138, "300 K": 0.14, "400 K": 0.141, "500 K": 0.141, "600 K": 0.142}}, "dielectric_response": {"method": "Perturbation theory in r²SCAN+rVV10 by our DFT code, on one shifted k-point, with the ions' part from the harmonic modes at Γ. One soft mode can dominate that part in a cell.", "known_error": "These weren't checked against measurements, and defect levels in a quenched cell's gap can inflate them. In 99 chalcogenide cells the electronic constant was a median 6% above that of a method in VASP, and the static one 9%. In this cell, the program warned that the k-points may be too few for this response.", "electronic_dielectric_constant": 10.0, "static_dielectric_constant": 18.1, "mean_born_charges_e": {"As": 1.58, "S": -1.51, "Te": -0.42}}, "notes_on_the_results": {"remarks": ["One melt gave no relaxation. The relaxation stalled."]}, "run_times": ["r²SCAN+rVV10 relaxation, perturbation theory with a field and Allen–Feldman sums in our DFT code (100 atoms): 698 s on 16 vCPUs (AMD EPYC)."]}